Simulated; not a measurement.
{"formula": "La2Mg3Co2", "space_group": "C2/m", "property": "relaxed structure and formation energy", "method": {"name": "r²SCAN", "program": "dft", "known_error": "On magnetic metals in our tests, it missed measured formation enthalpies by 0.08 eV per atom and volumes by 2% on average. Its competing phases and elements may have used any of our builds. Put on one zero, their energies agreed within 0.13 meV per atom in nine of ten, but about one magnetic run in fifty ended in another state."}, "notes": ["A learned potential took the relaxation's first steps, and DFT finished it. No distortion of lower symmetry was looked for, except any that an order of spins or orbitals brings, so the crystal may be unstable against one.", "The hull is built from a list of measured and predicted phases of these elements, in the same method. Most of those were relaxed by a learned potential and then loosely by DFT, which in a few left the potential's cell as it was.", "In our tests the cohesive energies of 22 transition metals missed by 0.4 eV per atom on average, and a compound carries its elements' errors in proportion.", "The states at the Fermi level are averaged over about 0.1 eV.", "A label such as Mg1 counts that element's sites, in the structure's order.", "The formation energy is relative to double hcp La, hcp Mg and ferromagnetic fcc Co (lower in r²SCAN than its usual form).", "Our list of phases has no other structure of this formula, so none was compared.", "r²SCAN puts the magnetic metals Cr, Fe and Co too low in energy beside many of their compounds, so one that has been made can seem unstable, most of all where that element is among its competing phases. In our tests, the formation energies of CoSb, Co₂P, Zr₂Co, HfCo₂, FeGe, FeSi and Cr₃Si lay about 0.1 to 0.2 eV per atom above measured ones, but those of Pt's alloys with Cr or Fe (CrPt₃, FePt, FePt₃ and Fe₃Pt) lay about as far below.", "r²SCAN can give a metal moments that are too large, or that the real one lacks, and can choose the wrong order."], "values": {"formation_energy_eV_per_atom": 0.002, "energy_above_hull_meV_per_atom": 109, "cohesive_energy_eV_per_atom": 3.21, "band_gap_eV": 0.0, "states_at_fermi_level_per_eV_per_atom": 0.53, "unenhanced_sommerfeld_coefficient_mJ_per_K2_per_mol_of_atoms": 1.25, "density_g_per_cm3": 4.73, "volume_Å3_per_atom": 23.5, "magnetic_order": "antiferromagnetic", "kind_of_order_is_decided_in_this_method": true, "net_moment_μB_per_formula_unit": 0.0, "dimensions_of_bonding": 3, "is_polar": false, "nearest_neighbours_Å": {"Co–Co": 2.22, "Mg–Co": 2.88, "La–Co": 2.99}, "neighbours": {"La": "5 Co (2 at 2.99, 2 at 3.07 and 1 at 3.15 Å), 7 Mg at 3.38 to 3.74 Å and 3 La (1 at 3.61 and 2 at 3.71 Å)", "Mg1": "2 Co at 2.88 Å, 6 Mg (4 at 3.06 and 2 at 3.44 Å) and 4 La at 3.56 Å [distorted cuboctahedron]", "Mg2": "2 Co at 2.89 Å, 5 Mg (2 at 3.06, 2 at 3.26 and 1 at 3.44 Å) and 5 La at 3.38 to 3.74 Å [distorted cuboctahedron]", "Co": "1 Co at 2.22 Å, 3 Mg (1 at 2.88 and 2 at 2.89 Å) and 5 La (2 at 2.99, 2 at 3.07 and 1 at 3.15 Å)"}, "lowest_mixture_of_other_formulas": [{"formula": "LaMg3", "space_group": "Fm-3m", "share_of_atoms": 0.571, "formation_energy_eV_per_atom": -0.152, "structure_is_from": "the Materials Project"}, {"formula": "LaCo3", "space_group": "R-3m", "share_of_atoms": 0.286, "formation_energy_eV_per_atom": -0.036, "structure_is_from": "Alexandria"}, {"formula": "LaCo", "space_group": "P6_3/mmc", "share_of_atoms": 0.143, "formation_energy_eV_per_atom": -0.07, "structure_is_from": "our own calculations"}], "energy_above_that_mixture_meV_per_atom": 109}, "structure": {"cell": {"a": 10.419, "b": 4.33, "c": 7.346, "beta": 97.01}, "sites": [["La", "4i", 0.3689, 0, 0.6396], ["Mg", "2a", 0, 0, 0], ["Mg", "4i", 0.3278, 0, 0.1381], ["Co", "4i", 0.0661, 0, 0.6307]], "relaxed_in": "r²SCAN", "before_relaxation": {"source": "a calculated one from the Alexandria database", "space_group": "C2/m", "cell": {"a": 10.395, "b": 4.27, "c": 7.267, "beta": 98.74}, "sites": [["La", "4i", 0.3713, 0, 0.6386], ["Mg", "2a", 0, 0, 0], ["Mg", "4i", 0.3229, 0, 0.1416], ["Co", "4i", 0.0672, 0, 0.6384]]}}, "run_times": {"relaxation_and_ground_state": ["The learned potential PET-OMat, first guess at the structure, which DFT may not use (7 atoms): 10 s on 4 vCPUs (AMD EPYC).", "r²SCAN single point, 2 runs (7 atoms): 14 s (72 k-points, spin-polarised) and 14 s (288 k-points, light settings) on 4 vCPUs (AMD EPYC).", "r²SCAN single point, 17 runs (spin-polarised): from 10 s (7 atoms, 288 k-points, light settings) to 45 s (14 atoms, 320 k-points) on 16 vCPUs (AMD EPYC), summing to 5.1 min.", "r²SCAN relaxation, 2 runs (spin-polarised): 34 s (7 atoms, 288 k-points, 8 steps) and 37 s (14 atoms, 126 k-points, 6 steps) on 16 vCPUs (AMD EPYC).", "r²SCAN single point with band energies (14 atoms, 320 k-points, bands at 370 k-points, spin-polarised): 81 s on 16 vCPUs (AMD EPYC).", "Together these used 2.1 vCPU-hours."]}}